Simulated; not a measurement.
{"formula": "GeO2", "space_group": "C2", "property": "refractive index and optical absorption", "method": {"name": "r²SCAN by independent particles, moved to HSE06's gap, without excitons, local fields, phonons or spin–orbit coupling", "program": "dft", "known_error": "In our tests on 54 crystals with direct gaps over 1.2 eV, it missed the refractive index measured below the gap by 3% on average, while Abbe numbers were about a quarter too high, and absorption near the edge was often only half the measured."}, "notes": ["The remaining notes are on the crystal's structure and ground state.", "The gap in r²SCAN is typically 20 to 30% too narrow, by our tests."], "values": {"refractive_index_at_long_wavelengths": 1.59, "electronic_permittivity": 2.53, "refractive_index_at_589_nm": 1.61, "refractive_index_at_589_nm_by_polarisation": {"at 37° from a": 1.59, "along b": 1.61, "at 41° from c": 1.61}, "birefringence_at_long_wavelengths": 0.025, "birefringence_at_589_nm": 0.025, "abbe_number": 51, "onset_of_direct_absorption_at_1_per_μm_eV": 6.09, "onset_above_band_gap_eV": 0.47, "onset_of_direct_absorption_at_10_per_μm_eV": 6.45, "direct_absorption_at_589_nm_per_μm": 0, "efficiency_of_an_ideal_solar_cell_0.5_μm_thick_by_direct_absorption_percent": 0.0}, "measured": ["Measured on GeO2 (P42/mnm): electronic permittivity 4.1 (in the basal plane).", "Measured on GeO2 (P42/mnm): electronic permittivity 4.4 (along c).", "Measured on GeO2 (quartz, P3121): refractive index 1.735.", "Measured on GeO2 (P3221): refractive index 1.695 (single crystal, at 589 nm, in the basal plane, polarizing microscope).", "Measured on GeO2 (amorphous): refractive index 1.607 (at 589 nm).", "Measured on GeO2 (α-quartz type, P3121): refractive index 1.695 (in the basal plane).", "Measured on GeO2 (amorphous): refractive index 1.61 (at 587.1 nm).", "Measured on GeO2 (hexagonal, P3121): size of the birefringence 0.04."], "structure": {"cell": {"a": 5.175, "b": 8.785, "c": 8.563, "beta": 93.3}, "sites": [["Ge", "4c", 0.042, 0, 0.1875], ["Ge", "4c", 0.0474, 0.6654, 0.3148], ["O", "2a", 0, 0.0759, 0], ["O", "2b", 0, 0.7378, 0.5], ["O", "4c", 0.0485, 0.809, 0.8172], ["O", "4c", 0.1283, 0.1138, 0.6871], ["O", "4c", 0.1356, 0.505, 0.7393]], "relaxed_in": "r²SCAN", "starting_structure": "a calculated one from the Alexandria database"}, "ground_state": {"method": "r²SCAN", "program": "dft", "energy_above_hull_meV_per_atom": 82, "magnetic_order": "none"}, "notes_on_the_results": {"notes": ["Every transition is moved up by 1.24 eV, which makes the least direct gap 5.72 eV, as in HSE06. The band gap in HSE06 is 5.62 eV, and without phonons nothing is absorbed between the two.", "The transition across r²SCAN's least direct gap, at Γ, is weak: its Kane energy 2|p|²/m is 0.08 eV, as a mean over polarisations. The first transition at that point whose mean Kane energy is 1 eV or more lies 0.41 eV higher.", "Direct absorption that is under 1 per μm, but can still matter in a thick piece, begins at the least direct gap of 5.72 eV.", "Some polarisation reaches 1 per μm at 5.88 eV, and at 6.16 eV all of them do, a spread of 0.28 eV. The first polarisation lies at 35° from c and the last along b, 90° apart.", "Up to 13 eV, the mean ε₂, smoothed, has peaks of 2.2 at 8.1 eV and 3.2 at 11.5 eV.", "The onsets share the error of HSE06's gap. In our tests on crystals other than halides to which it gave 4 to 6 eV, HSE06 missed 14 measured band gaps by 0.4 eV on average, nearly always too narrow, and 28 edges of absorption by as much, either way.", "The remaining notes are on the crystal's structure and ground state.", "The crystal lies 82 meV per atom above another structure of this formula, one from the Materials Project in space group P4_2/mnm."]}, "run_times": {"this_property": ["HSE06 single point with band energies (12 atoms, 30 k-points, bands at 4 k-points): 23 s on 16 vCPUs (AMD EPYC).", "r²SCAN single point with independent-particle optics, 2 runs (12 atoms, 96 k-points): 23 s (1 k-point for the optics, 23 empty bands) and 2.9 min (41 empty bands) on 4 vCPUs (AMD EPYC).", "Together these used 19 vCPU-minutes."]}}